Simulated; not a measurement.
{"formula": "La3Pt4", "space_group": "R-3", "property": "vacancy", "of": {"defect": "La vacancy", "charge": 0}, "method": {"name": "r²SCAN supercell, relaxed in a fixed cell", "program": "dft", "known_error": "In 25 pure metals the vacancy's energy was 0.3 eV from the measured one on average and up to 1.1 eV off; no alloy or metallic compound was checked, and of magnetic compounds only two oxides, whose O vacancies were 0.3 and 0.9 eV too high."}, "notes": ["It is in a supercell of 56 atoms that repeats every 11.2 Å.", "In the compound the chemical potential of La is at most its element's, and wherever it is lower, the vacancy costs less by as much.", "The values leave out spin–orbit coupling."], "caution": "Some of these results are doubtful; see the notes after them.", "values": {"formation_energy_with_its_atom_put_in_its_element_eV": 3.82, "the_same_with_no_atom_moved_eV": 4.35, "element_as": "double hcp La (space group P6_3/mmc)", "change_of_net_moment_muB": 0.0}, "structure": {"cell": {"a": 13.935, "c": 5.828}, "sites": [["La", "18f", 0.0419, 0.2085, 0.2413], ["Pt", "3a", 0, 0, 0], ["Pt", "3b", 0, 0, 0.5], ["Pt", "18f", 0.0545, 0.4452, 0.3876]], "relaxed_in": "r²SCAN", "starting_structure": "a calculated one from the Materials Project"}, "ground_state": {"method": "r²SCAN", "program": "dft", "energy_above_hull_meV_per_atom": 0, "magnetic_order": "none"}, "notes_on_the_results": {"notes": ["Relaxing moves the nearest atoms: 9 Pt by between 0.16 Å inwards and 0.28 Å outwards.", "One La lies 8.9 Å away, about as far as the supercell reaches, yet its bond to one Pt, which is 6.1 Å from the defect, goes from 3.01 to 3.12 Å. So the distortion may be that of the defect and its copies together, and a lone one's may differ. A learned potential (PET-OMat) gave DFT its first guess, and found no other low minimum by pushing the atoms around this vacancy. From the undistorted crystal, DFT reached the same energy."]}, "run_times": {"this_property": ["The learned potential PET-OMat, relaxations of a supercell with a vacancy (55 atoms, 1 defect position): 40 s on 16 vCPUs (AMD EPYC).", "r²SCAN relaxation in a fixed cell, 3 runs (3×3×3 k-mesh): from 4.2 min (56 atoms, 5 steps) to 5.5 min (55 atoms, 5 steps) on 16 vCPUs (Intel Xeon), summing to 15 min.", "r²SCAN single point, 7 runs: from 1.8 min (55 atoms, 3×3×3 k-mesh) to 19 min (55 atoms, 162 k-points) on 16 vCPUs (Intel Xeon), summing to 46 min.", "r²SCAN single point (14 atoms, 108 k-points): 39 s on 4 vCPUs (Intel Xeon).", "Together these used 17 vCPU-hours.", "Its runs, timed or not, include those on the perfect crystal, but not any shared ones behind its element's energy."]}}